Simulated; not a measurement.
{"formula": "Li4CaB10O16(OH)4", "space_group": "Pnc2", "property": "point defect", "of": {"defect": "Li on Ca's site"}, "method": {"name": "r²SCAN supercell at one k-point, searched from several starting structures in PBEsol, corrected for its size, and set against HSE06's band edges", "program": "VASP 6.6.1, with our DFT code for the band edges and the permittivity, and pydefect 0.10.1 for the correction", "known_error": "This sort of defect wasn't checked systematically, but donors' levels deeper than 0.1 eV were 0.4 eV from measured ones on average, and anion vacancies' 0.6 eV, and localised holes were up to 0.8 eV too deep; formation energies were 0.5 eV off for Schottky and Frenkel pairs, nearly all in halides, and a like calculation of neutral oxygen vacancies was 0.8 eV off."}, "notes": ["Charges from +1 to −1 were calculated, in a supercell of 156 atoms whose images lie 12.1 Å apart. There, at one mean-value k-point, away from Γ, VASP relaxed nine defect structures with PBEsol, and then, with r²SCAN, the best at each charge that the defect held. A relaxation stops, often at its first step in the second functional, once it is predicted to gain under 4 meV more in the first or 8 meV in the second, and that gain is counted. One that runs out of steps may have up to 50 meV left. The size correction (after Kumagai and Oba) uses a static permittivity of 6.5 to 8.6 by axis.", "The remaining notes are on the crystal's structure and ground state.", "The gap in r²SCAN is typically 20 to 30% too narrow, by our tests."], "caution": "Some of these results are doubtful; see the notes after them.", "structure": {"cell": {"a": 8.284, "b": 8.793, "c": 9.335}, "sites": [["Li", "4c", 0.1767, 0.057, 0], ["Li", "4c", 0.3246, 0.5464, 0.1907], ["Ca", "2a", 0, 0, 0.372], ["H", "4c", 0.3194, 0.1211, 0.3649], ["H", "4c", 0.3147, 0.6475, 0.7686], ["B", "2a", 0, 0, 0.7206], ["B", "2b", 0.5, 0, 0.9676], ["B", "4c", 0.0714, 0.7484, 0.608], ["B", "4c", 0.1821, 0.225, 0.752], ["B", "4c", 0.3165, 0.7231, 0.4516], ["B", "4c", 0.4304, 0.2399, 0.0945], ["O", "4c", 0.0665, 0.1811, 0.1611], ["O", "4c", 0.0976, 0.5976, 0.1191], ["O", "4c", 0.1016, 0.0932, 0.8077], ["O", "4c", 0.1779, 0.6606, 0.5354], ["O", "4c", 0.2193, 0.1753, 0.3747], ["O", "4c", 0.2441, 0.6685, 0.8481], ["O", "4c", 0.3257, 0.1752, 0.6744], ["O", "4c", 0.3944, 0.0925, 0.0641], ["O", "4c", 0.399, 0.5996, 0.3815], ["O", "4c", 0.4277, 0.6935, 0.051]], "relaxed_in": "r²SCAN", "starting_structure": "a calculated one from the Materials Project"}, "values": {"host_band_gap_eV": 6.85, "stable_charges": [0, -1], "further_charges_may_be_stable": true, "transition_levels": [{"charges": "0/-1", "above_valence_band_eV": 1.97, "below_conduction_band_eV": 4.89, "kind": "hole localised at the defect"}], "formation_energy_with_fermi_level_at_valence_band_top_eV": {"0": 1.33, "-1": 3.3}, "formation_energy_with_fermi_level_in_mid_gap_eV": -0.13, "growth_for_these_energies": {"favours_the_defect": "most", "chemical_potentials_from_elements_at_0_K_eV": {"Li": -3.24, "Ca": -6.45}, "in_equilibrium_with": ["O₂ gas at 1000 K and 1 bar", "solid CaB₃O₅(OH) from the Materials Project", "solid Ca₂B₈O₁₃(OH)₂ from the Materials Project", "solid CaB₃O₄(OH)₃ from the Materials Project", "solid Li₃B₅O₈(OH)₂ from the Materials Project"]}, "opposite_growth": {"chemical_potentials_from_elements_at_0_K_eV": {"Li": -2.87, "Ca": -5.7}, "in_equilibrium_with": ["H₂ gas at 1000 K and 1 bar", "solid CaB₃O₅(OH) from the Materials Project", "solid Ca₂B₈O₁₃(OH)₂ from the Materials Project", "solid CaB₃O₄(OH)₃ from the Materials Project", "solid Li₃B₅O₈(OH)₂ from the Materials Project"], "adds_to_formation_energy_eV": 0.37}, "unpaired_electrons": {"0": 1, "-1": 0}, "capture_of_a_carrier": {"charge_before": 0, "captures": "electron", "zero_phonon_line_eV": 4.89, "relaxation_energy_eV": 1.91, "mean_phonon_energy_meV": 140, "huang_rhys_factor": null, "classical_barrier_to_nonradiative_capture_eV": 1.15, "emission_peak_if_radiative_eV": 2.97, "emission_width_at_300_K_eV": 1.22}}, "ground_state": {"method": "r²SCAN", "program": "our DFT code", "energy_above_hull_meV_per_atom": 2, "magnetic_order": "none"}, "notes_on_the_results": {"notes": ["Aligned by the mean electrostatic potential, HSE06's valence-band top lies 0.86 eV below r²SCAN's, and its conduction-band bottom 0.39 eV above r²SCAN's, whose gap is 5.60 eV with the supercell's settings. Unless it is said below, a deep level stays put while those edges move, so its depth changes by that edge's shift.", "At the level (0/−1) the hole is localised on a single O (one with 1 B, 1 H and 1 Li neighbours). Its energy is taken from the orbital that it empties, in the distorted cell with that orbital filled, since r²SCAN would spread it out, and moves with the valence-band top from r²SCAN to HSE06. It isn't known whether the defect can turn positive, since no starting structure put a second hole into the first one's distortion.", "At a charge of −1, it has 5 O at 2.04 to 2.72 Å and 2 H at 2.37 to 2.43 Å, where Ca had 8 O at 2.38 to 2.59 Å and 2 H at 2.85 Å (of which 3 O are now 2.96 to 3.19 Å away), and lies 0.6 Å off the site, and one H atom has moved 0.9 Å towards the defect's site. At a charge of 0 the defect has the localised hole. 78% of its orbital is on one O, with 15% on another O nearby. The first O's bond to H, of 0.98 Å, lengthens by 0.09 Å, its bond to B, of 1.46 Å, lengthens by 0.11 Å, and its bond to Li, of 2.21 Å, lengthens by 0.37 Å. The O moves 0.22 Å relative to those neighbours.", "These energies put the crystal 2 meV per atom above its competing phases of other formulas, which is within the functional's error, so it is taken as level with them, which narrows the chemical potentials' range or fixes them.", "At a charge of 0 the defect can capture an electron from the conduction-band bottom, which frees 4.89 eV. The atoms then move, by 3.4 amu^½ Å in mass-weighted distance, and give 1.91 eV to phonons, so the emission peaks at 2.97 eV. Of that relaxation, 0.45 eV is the correction for the cell's size, mostly for the ions' polarisation beyond it. The motion and its forces are only those within the cell. By the forces that set off that motion, the phonons' mean energy is 140 meV, and so the Huang–Rhys factor is 14. That makes the band 1.22 eV wide at half its height in the cold, and 1.22 eV at 300 K. The two states' parabolas cross 1.2 eV up, which is the classical barrier to capture without light. Any error in HSE06's gap passes into these energies. Stiff modes rule the phonons' mean energy, and far softer ones the atoms' motion, so that Huang–Rhys factor can't be trusted. The electron is taken from its band's edge, though by this method it first traps itself in this crystal, by 0.99 eV, which would lower the zero-phonon line by as much. In our tests in GaN, this method's emission peaks were 0.15 to 0.9 eV too low.", "By this method a hole also traps itself in the perfect crystal, by 1.27 eV, so no more than the rest of its depth binds it to the defect.", "H₂ and O₂ are taken as no richer than at 1000 K and 1 bar, and all else is at 0 K. With the Fermi level less than 3.56 eV below the conduction-band bottom its energy is below zero, so it would form until it had pushed the Fermi level back.", "Only the nearest neighbours are listed, so longer bonds may be left out. HSE06 often makes so wide a gap too narrow, by a few tenths of an eV or, in the widest, by over 2 eV, so levels may lie further from one edge or both than is given, and one just inside the true gap may be missed. The edges' error also passes into the formation energies of charged states, and of those with a shallow or localised carrier."]}, "run_times": {"this_property": ["Our DFT code, r²SCAN single point (78 atoms, 3×3×3 k-mesh): 28 s on 16 vCPUs (Intel Xeon).", "Our DFT code, HSE06 single point (78 atoms, 8 k-points): 5.0 min on 16 vCPUs (Intel Xeon).", "Our DFT code, r²SCAN single point with band energies (78 atoms, 36 k-points, bands at 4 k-points): 17 s on 16 vCPUs (AMD EPYC).", "Our DFT code, r²SCAN DFPT Γ-point phonons, permittivity and Born charges with their ground state (78 atoms, 3×3×3 k-mesh, further k-points of its own for the field's response): 13 min on 16 vCPUs (Intel Xeon).", "pydefect, finite-size charge corrections, 17 runs: 2 to 3 s each on 4 vCPUs (AMD EPYC), summing to 44 s.", "Its runs, timed or not, include those on the perfect crystal, and any on an element, but not those behind its hull of competing phases."]}}